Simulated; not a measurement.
{"formula": "GaAlP2", "space_group": "P-4m2", "property": "point defect", "of": {"defect": "Gd on Ga's site"}, "method": {"name": "r²SCAN supercell at one k-point, searched from several starting structures in PBEsol, corrected for its size, and set against HSE06's band edges, with the 4f electrons of Gd held in the core, as many as Gd³⁺ has, but put in the valence for a final correction to the energy", "program": "VASP 6.6.1, with our DFT code for the band edges and the permittivity, and pydefect 0.10.1 for the correction", "known_error": "This sort of defect wasn't checked systematically, but donors' levels deeper than 0.1 eV were 0.4 eV from measured ones on average, and anion vacancies' 0.6 eV; any level at which the 4f shell of Gd gains or loses an electron is missing, and so is any charge that needs one; formation energies were 0.5 eV off for Schottky and Frenkel pairs, nearly all in halides, and a like calculation of neutral oxygen vacancies was 0.8 eV off. The correction for Gd's 4f electrons hasn't been checked against measurement."}, "notes": ["Charges from +2 to −2 were calculated, in a supercell of 48 atoms whose images lie 10.2 Å apart. There, at one mean-value k-point, away from Γ, VASP relaxed 15 defect structures with PBEsol, and then, with r²SCAN, the best at each charge that the defect held. A relaxation stops, often at its first step in the second functional, once it is predicted to gain under 4 meV more in the first or 8 meV in the second, and that gain is counted. One that runs out of steps may have up to 50 meV left. The size correction (after Kumagai and Oba) uses a static permittivity of 10.4 to 10.5 by axis.", "The remaining notes are on the crystal's structure and ground state.", "The gap in r²SCAN is typically 20 to 30% too narrow, by our tests."], "caution": "Some of these results are doubtful; see the notes after them.", "structure": {"cell": {"a": 3.867, "c": 5.464}, "sites": [["Ga", "1a", 0, 0, 0], ["Al", "1c", 0.5, 0.5, 0.5], ["P", "2g", 0, 0.5, 0.2501]], "relaxed_in": "r²SCAN", "starting_structure": "a calculated one from the Materials Project"}, "values": {"host_band_gap_eV": 2.29, "stable_charges": [0], "transition_levels": [], "formation_energy_with_fermi_level_at_valence_band_top_eV": {"0": 2.3, "-1": null}, "formation_energy_with_fermi_level_in_mid_gap_eV": 2.3, "growth_for_these_energies": {"favours_the_defect": "most", "chemical_potentials_from_elements_at_0_K_eV": {"Gd": -2.53, "Ga": 0.0}, "in_equilibrium_with": ["solid AlP from the Materials Project", "solid GdP from the Materials Project"]}}, "ground_state": {"method": "r²SCAN", "program": "our DFT code", "energy_above_hull_meV_per_atom": 4, "magnetic_order": "none"}, "notes_on_the_results": {"notes": ["Aligned by the mean electrostatic potential, HSE06's valence-band top lies 0.29 eV below r²SCAN's, and its conduction-band bottom 0.11 eV above r²SCAN's, whose gap is 1.89 eV with the supercell's settings. Unless it is said below, a deep level stays put while those edges move, so its depth changes by that edge's shift.", "The defect is neutral at every Fermi level, with no level in the gap. No negative state was found to be stable in the gap (though the crossing (0/−1) lies only 0.36 eV inside the conduction band).", "At a charge of 0, it has 4 P at 2.67 Å, where Ga had 4 P at 2.37 Å.", "These energies put the crystal 4 meV per atom above its competing phases of other formulas, which is within the functional's error, so it is taken as level with them, which narrows the chemical potentials' range or fixes them.", "The 4f electrons of Gd are held in the core, so any band edge, level or trapping that they would bring is left out. But the competing phases have those electrons in the valence. So VASP repeated the finished supercell that way at a charge of 0, with the atoms held and seven more unpaired electrons, and likewise the ferromagnetic metal. That moved the formation energy by +0.21 eV at 0, which the energies here include. The change at 0 is taken to hold at a charge of +2 too, where Gd's own state is much the same. The change wasn't calculated at charges of +1, −1 and −2, where Gd's share of the defect's electrons, or of their spin, may differ. An energy or a crossing that is quoted there borrows another charge's change. That matters most where Gd has an unpaired electron, which may gain a few tenths of an eV by aligning with the 4f spin. Each charge's spin and structure were chosen with the 4f electrons still in the core.", "With the Fermi level at the valence-band top, the formation energy is 3.61 eV at a charge of +2, roughly 4.34 eV at +1, roughly 4.94 eV at −1 and roughly 7.89 eV at −2. By these runs those charges are never stable, and in a larger cell the defect may not keep them.", "At a charge of −1, where it isn't stable, the last carriers may be the band's own, which only so small a cell holds near the defect. An electron that might trap itself beside it wasn't sought. Only the nearest neighbours are listed, so longer bonds may be left out.", "Another form of this crystal is 1 meV per atom lower, so this one may be unstable to a distortion that this supercell can't hold."]}, "run_times": {"this_property": ["Our DFT code, r²SCAN single point (4 atoms, 108 k-points): 3 s on 4 vCPUs (AMD EPYC 9R45).", "Our DFT code, HSE06 single point with band energies (4 atoms, 108 k-points, bands at 1 k-point): 12 s on 16 vCPUs (Intel Xeon).", "Our DFT code, r²SCAN single point with band energies (4 atoms, 216 k-points, bands at 4 k-points): 5 s on 4 vCPUs (Intel Xeon 6975P-C).", "Our DFT code, r²SCAN DFPT Γ-point phonons, permittivity and Born charges with their ground state (4 atoms, 245 k-points, 700-point k-mesh for the density and further k-points of its own for the field's response): 22 s on 4 vCPUs (Intel Xeon 6975P-C).", "pydefect, finite-size charge corrections, 17 runs: 1 to 3 s each on 4 vCPUs (AMD EPYC), summing to 41 s.", "Its runs, timed or not, include those on the perfect crystal, and any on an element, but not those behind its hull of competing phases."]}}